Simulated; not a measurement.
{"formula": "K3BiPu2S6", "space_group": "C2/m", "property": "effective masses", "method": {"name": "r²SCAN+rVV10 without spin–orbit coupling or phonons, as the bare bands' conductivity masses, averaged over each edge's carriers at 300 K", "program": "The DFT code and BoltzTraP2 26.3.1"}, "notes": ["A carrier's mass is the harmonic mean over directions.", "The distance to the next band is the least at one k-point, among the states within 0.1 eV of the edge.", "The masses are averaged over magnetic domains.", "The moments are held in their order, which a real crystal may have lost at 300 K. Another order, even of nearly the same energy, can halve or double a heavy mass.", "Values are capped at 50 mₑ. A heavier mass is only rough, and the interpolation's noise can make it far too light.", "The magnetic cell is 4 times as large as the crystal's primitive cell. That folds the bands, so the next band can be the same one, brought from another wavevector.", "In reality an actinide's 5f bands are much changed by spin–orbit coupling and by correlation, which are left out, so the figures for any edge that is made of them are only a rough guide.", "The remaining notes are on the crystal's structure and ground state.", "A partly filled 5f shell has several states in r²SCAN, and a calculation can end in one that is up to 0.1 eV per atom above the lowest, with another gap and another ranking of the magnetic orders.", "r²SCAN puts the filled 5f levels of plutonium too high and the empty ones too low, so the real gap may be much wider than r²SCAN's.", "With spin–orbit coupling a gap in r²SCAN+rVV10 is usually too narrow, so it needn't be nearer the real one than the gap without.", "r²SCAN+rVV10 can choose the wrong magnetic order, or give one to a crystal that really has none."], "caution": "Some of these results are doubtful; see the notes after them.", "values": {"electron_mass_mₑ": 19, "electron_masses_by_direction_mₑ": {"along a": 8.7, "along b": 23, "normal to the ab plane": "over 50"}, "electron_density_of_states_mass_mₑ": 11, "effective_density_of_conduction_states_at_300_K_per_cm3": 8.8e+20, "distance_to_the_next_conduction_band_of_its_spin_eV": 0.0, "hole_mass_mₑ": "over 50", "hole_masses_by_direction_mₑ": {"along a": "over 50", "along b": "over 50", "normal to the ab plane": "over 50"}, "hole_density_of_states_mass_mₑ": 21, "effective_density_of_valence_states_at_300_K_per_cm3": 2.4e+21, "distance_to_the_next_valence_band_of_its_spin_eV": 0.0}, "structure": {"cell": {"a": 7.166, "b": 12.408, "c": 7.625, "beta": 108.28}, "sites": [["K", "2a", 0, 0, 0], ["K", "4g", 0, 0.3353, 0], ["Bi", "2d", 0, 0.5, 0.5], ["Pu", "4h", 0, 0.1669, 0.5], ["S", "4i", 0.2332, 0, 0.7082], ["S", "8j", 0.2377, 0.3318, 0.7089]], "relaxed_in": "r²SCAN+rVV10", "starting_structure": "a calculated one from the Alexandria database"}, "ground_state": {"method": "r²SCAN+rVV10", "program": "dft", "energy_above_hull_meV_per_atom": 0, "magnetic_order": "antiferromagnetic"}, "notes_on_the_results": {"notes": ["Electrons: 8.68 mₑ along a, 22.9 along b and 1100 normal to the ab plane, with a harmonic mean of 18.8. Their density-of-states mass, with all bands and valleys, is 10.7 mₑ. At the edge's own wavevector, the next band of its spin lies 0.12 eV higher. Among the states within 0.1 eV of the edge, that vertical distance falls to zero.", "Holes: 97 mₑ along a, 280 along b and 7800 normal to the ab plane, with a harmonic mean of 220. Their density-of-states mass, with all bands and valleys, is 21.0 mₑ. At the edge's own wavevector, the next band of its spin lies 0.02 eV lower. Among the states within 0.1 eV of the edge, that vertical distance falls to zero.", "The gap of these bands, 0.85 eV, is well under HSE06's, 2.88, so their edges may be other states than the real ones, or have other shapes.", "The remaining notes are on the crystal's structure and ground state.", "The ground state's moments on plutonium are the spins alone, without the orbital moments that spin–orbit coupling brings. The real moments on plutonium, and their order, may be quite different, or they may vanish.", "In its magnetic order, a distortion shifts atoms by up to 0.02 Å, which is averaged out in the structure that is given.", "The ground state's band edges weren't searched for again with spin–orbit coupling, so its gap with that may be too wide."], "on_the_method": {"known_error": "We have no test on magnets or on bands as narrow as its electrons' and holes', whose masses depend strongly on the functional, and whose real carriers often hop as small polarons."}}, "run_times": {"this_property": ["r²SCAN+rVV10 single point with band energies, 9 runs (48 atoms, 48 k-points, spin-polarised): from 17 min (bands at 26 k-points) to 47 min (bands at 160 k-points) on 32 vCPUs, summing to 5.0 h.", "BoltzTraP2, band interpolation and Boltzmann transport (48 atoms, 40 bands, 349 irreducible k-points): 7 s on 4 vCPUs (Intel Xeon).", "Together these used 159 vCPU-hours."]}}